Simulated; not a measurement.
{"formula": "AgF", "space_group": "Fm-3m", "property": "relaxed structure and ground state", "method": {"name": "SCAN", "program": "VASP 6.6.1", "in_general": "The crystal is relaxed with density functional theory in VASP, a plane-wave PAW code, using SCAN, a meta-GGA functional, with spin. DFT starts from a learned potential's guess (PET-MAD or PET-OMat) where that lies near the starting structure, and from the starting structure too where the guess goes far. A few collinear magnetic orders are tried wherever a moment survives, and the relaxation keeps the starting symmetry unless such an order lowers it. All this is at 0 K, for perfectly ordered crystals, without zero-point energy, spin–orbit coupling, a Hubbard U or long-range dispersion forces. VASP gives the energies, forces and stresses, and our own optimiser moves the atoms and the cell, with the stress corrected for the finite cutoff."}, "structure": {"cell": {"a": 4.905}, "sites": [["Ag", "4a", 0, 0, 0], ["F", "4b", 0.5, 0.5, 0.5]], "relaxed_in": "SCAN", "starting_structure": "a measured one from the Crystallography Open Database", "before_relaxation": {"space_group": "Fm-3m", "cell": {"a": 4.92}, "sites": [["Ag", "4a", 0, 0, 0], ["F", "4b", 0.5, 0.5, 0.5]]}}, "values": {"volume_Å3_per_atom": 14.75, "density_g_per_cm3": 7.14, "formation_energy_eV_per_atom": -1.107, "band_gap_eV": 0.0, "magnetic_order": "none"}, "measured": ["Measured at an unlisted temperature: a = 4.920 Å (Wyckoff, Crystal Structures, volume 1, 1963; COD 9008598). The relaxed volume is 0.9% smaller."], "notes_on_the_results": {"notes": ["Relaxed AgF: space group Fm-3m, 2 atoms in the primitive cell, 14.75 Å³ per atom, 7.14 g/cm³", "Neighbours: Ag has 6 F at 2.45 Å [AgF₆ octahedron]. F has 6 Ag at 2.45 Å. The shortest Ag–Ag distance is 3.47 Å.", "Formation energy: −1.107 eV per atom, from fcc Ag (space group Fm-3m) and F₂ molecules.", "Magnetism: no moments. No lower state came from starting with parallel or opposed spins.", "Band gap (SCAN): none, as the valence and conduction bands overlap, by at least 0.14 eV. The density of states at the Fermi level, averaged over about 0.1 eV, is 0.09 per eV per atom."]}, "run_times": {"this_calculation": ["VASP, SCAN single point, 6 runs (light settings): from 24 s (2 atoms, 432 k-points) to 1.8 min (4 atoms, 256 k-points, spin-polarised) on 4 vCPUs (AMD EPYC), summing to 6.1 min.", "The learned potential PET-OMat, finite-difference Hessian to precondition DFT's relaxation, 2 runs (2 atoms): 10 to 13 s each on 4 vCPUs (AMD EPYC).", "VASP, SCAN relaxation, 2 runs (2 atoms, 3 steps): 83 s (12×12×12 k-mesh) and 2.5 min (15×15×15 k-mesh) on 4 vCPUs (AMD EPYC).", "VASP, SCAN single point with band energies (2 atoms, 11×11×11 k-mesh, bands at 543 k-points): 3.4 min on 4 vCPUs (AMD EPYC).", "Together these used 55 vCPU-minutes."]}}